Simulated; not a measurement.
{"formula": "SrCr2SnO6", "space_group": "R3", "property": "orbital make-up of the electronic states", "method": {"name": "r²SCAN+U (U = 1 eV on Cr), with Löwdin's projections of the states", "program": "our DFT code", "known_error": "In our tests on eleven compounds of Cr to Ni, VASP's U, which acts on other orbitals than our DFT code's, gave the d states 1 to 9 points more of the valence edge, in one made the lowest empty state another band's, and moved the d states' centre up by up to 0.4 eV and the anion's p down by up to 0.6 in the five where those were compared, while another choice of orbitals often changes a share by 10 to 60% of itself."}, "notes": ["Our DFT code projects the states on free atoms' orbitals, made orthogonal by Löwdin's method, and our own script averages over energy, so counts and shares are approximate.", "A shell's centre is the mean energy of the middle 80% of its filled states, over all its element's atoms, and its marks are the means around their 10% and 90% points. Its count includes its share of the bonds, so a formally empty shell has one too.", "What a shell has below the lowest energy that is counted, as in the 2s bands of N, O and F, is left out, so its count can be short.", "Energies are from the valence-band top, and states are counted down to −12 eV, or −17 for Sn 5s. A shell may have gaps between its marks, so its centre is a mean and needn't be a level. Weight in a distant band can pull a mark far out, and the centre too.", "The U lowers the filled states of the shell that it acts on and raises the empty ones, so these figures depend on its size.", "The shares of the highest filled and the lowest empty state are means over any states that are degenerate with them. Those within 0.3 eV can differ, since a flatter band nearby can outweigh that state.", "The rest of the states lies in shells that aren't named, such as most elements' outer s, or in no orbital, as between the atoms. Most metals' empty p shells aren't projected on, so their neighbours' counts and shares take in part of that weight.", "The empty d shell of Sr is projected on for the shares, and not for the counts.", "The d shell of Sr is wide enough to take in part of the neighbours' states, so its weight in the filled states can be too high.", "These states are calculated without spin–orbit coupling, which would split Sn 5p.", "The remaining notes are on the crystal's structure and ground state.", "In our tests on oxides, the gap in r²SCAN with a U missed measured ones by 0.5 eV on average, and was about as often too wide as too narrow.", "r²SCAN+U can choose the wrong magnetic order, or give one to a crystal that really has none."], "values": {"filled_shells": {"Cr 3d": {"electrons_per_atom": 4.1, "centre_eV": -2.26, "lower_mark_eV": -5.0, "upper_mark_eV": -0.2}, "Sn 5s": {"electrons_per_atom": 0.7, "centre_eV": -6.9, "lower_mark_eV": -7.3, "upper_mark_eV": -2.8}, "Sn 5p": {"electrons_per_atom": 0.9, "centre_eV": -4.57, "lower_mark_eV": -5.6, "upper_mark_eV": -2.0}, "O 2p": {"electrons_per_atom": 5.1, "centre_eV": -3.2, "lower_mark_eV": -5.5, "upper_mark_eV": -1.2}}, "shares_within_0.3_eV_of_the_valence_band_top_percent": {"Cr 3d": 55, "O 2p": 41, "Sr 4d": 1, "Sn 5p": 1, "the rest": 3}, "shares_within_0.3_eV_of_the_conduction_band_bottom_percent": {"Cr 3d": 24, "O 2p": 22, "Sn 5s": 21, "Sn 5p": 6, "Sr 4d": 1, "the rest": 26}, "shares_of_the_highest_filled_state_percent": {"Cr 3d": 51, "O 2p": 45, "Sr 4d": 1, "the rest": 3}, "shares_of_the_lowest_empty_state_percent": {"Sn 5s": 25, "O 2p": 24, "Sn 5p": 6, "Cr 3d": 5, "Sr 4d": 2, "the rest": 38}}, "structure": {"cell": {"a": 5.349, "c": 13.913}, "sites": [["Sr", "3a", 0, 0, 0], ["Cr", "3a", 0, 0, 0.2347], ["Cr", "3a", 0, 0, 0.7384], ["Sn", "3a", 0, 0, 0.5318], ["O", "9b", 0.0336, 0.3331, 0.8151], ["O", "9b", 0.1134, 0.7613, 0.3072]], "relaxed_in": "r²SCAN+U (U = 1 eV on Cr)", "starting_structure": "a calculated one from the Alexandria database"}, "ground_state": {"method": "r²SCAN+U", "program": "our DFT code", "energy_above_hull_meV_per_atom": 97, "magnetic_order": "antiferromagnetic"}, "run_times": {"this_property": ["Our DFT code, r²SCAN+U single point with density of states, 2 runs (20 atoms, 6×6×6 k-mesh, 12×12×12 k-mesh for the density of states, spin-polarised): 1.7 to 2.1 min each on 16 vCPUs (AMD EPYC).", "Of these, the runs added for the analysis of the shells (methods run: r²SCAN+U) used 28 vCPU-minutes.", "Of these, the runs added for the analysis of the band edges (methods run: r²SCAN+U) used 34 vCPU-minutes.", "A calculation may also rest on runs that weren't added for it."]}}